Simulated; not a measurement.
{"formula": "V3Ru", "space_group": "Cmcm", "property": "optical response and colour of a metal", "method": {"name": "r²SCAN", "program": "dft", "known_error": "In our tests on 21 metals, its reflectance near 633 nm missed the measured one by 4 percentage points in the median, but by 19 to 28 in copper, TiN and AuAl₂, and in an earlier test by 38 in VN."}, "notes": ["The spectrum is that of independent particles, without local fields or spin–orbit coupling. The free electrons' damping isn't calculated, but taken as 0.1 eV. The transitions between bands are smeared by 0.1 eV, and their lifetimes, which would smooth peaks and dips, are left out.", "A reflectance is a flat surface's at normal incidence, and the colour is that of its mirror reflection in daylight. They and ε are means over polarisations. The film is free-standing and has that mean ε, and the sunlight is AM1.5G. The sphere is far smaller than the wavelength, and a value for a range is a mean over photon energy. The dip is the lowest clear local minimum from 390 to 750 nm, and its place is only rough.", "The lowest plasmon is taken as the first energy at which ε₁ rises through zero with an ε₂ under 2, or under 5 if that zero is sharp. The strongest peak of energy loss can lie far higher. Over 8 eV ε₁ often grazes zero, so the plasmon can be many eV wide, and another zero could have counted. Its energy hasn't been tested against measurement."], "values": {"unscreened_plasma_energy_of_free_electrons_eV": 5.0, "least_unscreened_plasma_energy_over_polarisations_eV": 4.53, "polarisation_of_plasmon_and_onset": "along c", "lowest_plasmon_eV": 10.7, "interband_onset_eV": null, "reflectance_percent": {"450 nm": 58, "550 nm": 61, "633 nm": 64, "650 nm": 64}, "permittivity_at_633_nm": {"ε1": -2.3, "ε2": 36}, "dip_in_reflectance": {"wavelength_nm": 480, "reflectance_percent": 57}, "interband_ε2": {"0.5 eV": 91, "0.75 eV": 68, "1 eV": 54, "1.25 eV": 48, "1.5 eV": 42, "2 eV": 35, "3 eV": 29, "5 eV": 11}, "plasmonic_quality_−ε1/ε2_at_633_nm": 0.06, "colour_CIELAB": {"L*": 83, "a*": 2, "b*": 3, "C*": 3}, "sunlight_absorbed_by_an_opaque_piece_percent": 34, "daylight_through_a_10_nm_film_percent": 13, "width_of_hyperbolic_range_eV": 0.0, "absorption_of_a_small_sphere_in_water_um2_per_um3": {"400 to 700 nm": 8.8, "700 to 1350 nm": 3.2}, "mean_interband_ε2_from_800_to_2500_nm": 58}, "structure": {"cell": {"a": 5.965, "b": 8.395, "c": 4.204}, "sites": [["V", "4c", 0, 0.1216, 0.25], ["V", "8g", 0.2463, 0.8753, 0.25], ["Ru", "4c", 0, 0.6266, 0.25]], "relaxed_in": "r²SCAN", "starting_structure": "a calculated one from the Open Quantum Materials Database"}, "ground_state": {"method": "r²SCAN", "program": "dft", "energy_above_hull_meV_per_atom": 0, "magnetic_order": "none"}, "notes_on_the_results": {"notes": ["The free electrons' plasma energy is 5.00 eV (5.2 along a, 4.5 along b and 5.2 along c). The plasmon is given for light polarised along c, where the crystal conducts best. That polarisation's ε₁ first rises through zero at 1.65 eV, but with an ε₂ of 35 that is too damped to count as a plasmon. The lowest zero that is sharp, or has little loss, is the plasmon at 10.70 eV.", "For light polarised along c, the ε₂ of the transitions between bands is already over 1 at 0.3 eV, the lowest energy that is looked at, so no onset is given. A clear window, in which it stays under 1 just above the plasmon, is looked for only where the plasmon lies under 5 eV.", "At 633 nm, by axis, ε is −4.0 + 30i along a, −3.9 + 38i along b and 1.0 + 39i along c. Depending on the polarisation, it reflects 62% along a, 65% along b and 64% along c, a contrast of 3 points.", "The absorption of a small sphere of it in water has no strong, clear peak between 0.5 and 5 eV, but rises to 35 μm² per μm³ by 5 eV. The sphere's plasmon needs ε₁ near −3.5 and a small ε₂.", "From 1.37 eV to 1.98 eV, ε₁ is negative for one polarisation and positive for another, and that is the widest of several such stretches. But to count as hyperbolic it has to be larger in size than ε₂ in both, and no such range is 0.05 eV wide. Within that stretch it comes nearest at 1.84 eV, where ε is −6.3 + 32i along a, −1.3 + 42i along b and 4.3 + 37i along c."]}, "run_times": {"this_property": ["r²SCAN single point with independent-particle optics (8 atoms, 576 k-points, 74 empty bands): 24 min on 4 vCPUs (AMD EPYC)."]}}